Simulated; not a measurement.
{"formula": "KAg3Po2", "space_group": "C2/m", "property": "relaxed structure and formation energy", "method": {"name": "r²SCAN+rVV10", "program": "our DFT code", "known_error": "On compounds with a large volume per atom in our tests, it missed measured formation enthalpies by 0.06 eV per atom and volumes by 1.7% on average."}, "notes": ["A learned potential took the relaxation's first steps, and DFT finished it. No distortion of lower symmetry was looked for, except any that an order of spins or orbitals brings, so the crystal may be unstable against one.", "The hull is built from a list of measured and predicted phases of these elements, in the same method. Most of those were relaxed by a learned potential and then loosely by DFT, which in a few left the potential's cell as it was.", "In our tests the cohesive energies of 22 transition metals missed by 0.4 eV per atom on average, and a compound carries its elements' errors in proportion.", "Without spin–orbit coupling, which lowers free atoms of Tl, Pb, Bi and Po, the cohesive energy is too high.", "The density takes Po's mass number as 209.", "A label such as Ag1 counts that element's sites, in the structure's order.", "The formation energy is relative to bcc K, fcc Ag and simple cubic Po.", "Rough estimates, from structures that learned potentials relaxed, put some other structures of this formula higher, and DFT didn't calculate them.", "Nearly all the compounds of Po from which the hull is built are copies of like elements' compounds, so a missing competing phase is likelier than usual.", "Polonium has no stable isotope, so this crystal is radioactive."], "caution": "Some of these results are doubtful; see the notes after them.", "structure": {"cell": {"a": 17.658, "b": 4.617, "c": 9.163, "beta": 113.4}, "sites": [["K", "4i", 0.1343, 0, 0.0486], ["Ag", "4i", 0.059, 0, 0.4175], ["Ag", "4i", 0.3053, 0, 0.5293], ["Ag", "4i", 0.4167, 0, 0.3799], ["Po", "4i", 0.2064, 0, 0.7169], ["Po", "4i", 0.4788, 0, 0.7886]], "relaxed_in": "r²SCAN+rVV10", "before_relaxation": {"source": "a guess, made by putting other elements into another crystal's structure, with its cell estimated from like compounds, by learned potentials and a fit to DFT's volumes", "space_group": "C2/m", "cell": {"a": 17.789, "b": 4.666, "c": 9.366, "beta": 113.84}, "sites": [["K", "4i", 0.1363, 0, 0.0512], ["Ag", "4i", 0.0575, 0, 0.4112], ["Ag", "4i", 0.3072, 0, 0.5325], ["Ag", "4i", 0.4165, 0, 0.3757], ["Po", "4i", 0.2046, 0, 0.7097], ["Po", "4i", 0.4793, 0, 0.7899]]}}, "values": {"formation_energy_eV_per_atom": -0.312, "energy_above_hull_meV_per_atom": 10, "cohesive_energy_eV_per_atom": 2.87, "band_gap_eV": 0.0, "states_at_fermi_level_per_eV_per_atom": 0.014, "unenhanced_sommerfeld_coefficient_mJ_per_K2_per_mol_of_atoms": 0.03, "density_g_per_cm3": 7.56, "volume_Å3_per_atom": 28.57, "magnetic_order": "none", "formation_energy_with_spin_orbit_eV_per_atom": -0.259, "band_gap_with_spin_orbit_eV": 0.0, "states_at_fermi_level_with_spin_orbit_per_eV_per_atom": null, "dimensions_of_bonding": 3, "is_polar": false, "nearest_neighbours_Å": {"Ag–Ag": 2.81, "Ag–Po": 2.84, "K–Po": 3.61}, "neighbours": {"K": "7 Po (2 at 3.61, 2 at 3.65 and 3 at 3.73 Å) and 1 Ag at 4.09 Å", "Ag1": "7 Ag at 2.89 to 3.33 Å, 3 Po (2 at 2.89 and 1 at 2.94 Å) and 1 K at 4.09 Å [1 more Ag at 4.05 Å]", "Ag2": "5 Ag (1 at 2.81, 2 at 2.93 and 2 at 3.22 Å) and 4 Po (1 at 2.90, 1 at 3.04 and 2 at 3.18 Å)", "Ag3": "6 Ag (1 at 2.81, 3 at 2.89 and 2 at 3.33 Å) and 3 Po (1 at 2.84 and 2 at 3.05 Å)", "Po1": "6 Ag at 2.90 to 3.18 Å and 3 K (2 at 3.61 and 1 at 3.73 Å)", "Po2": "4 Ag (1 at 2.84, 2 at 2.89 and 1 at 3.04 Å), 1 Po at 3.64 Å and 4 K (2 at 3.65 and 2 at 3.73 Å) [1 more Ag at 3.46 Å]"}, "lowest_mixture_of_other_formulas": [{"formula": "K4Ag18Po11", "space_group": "Fm-3m", "share_of_atoms": 0.55, "formation_energy_eV_per_atom": -0.242, "structure_is_by_analogy": true}, {"formula": "K2Po3", "space_group": "Pnma", "share_of_atoms": 0.25, "formation_energy_eV_per_atom": -0.755, "structure_is_by_analogy": true}, {"formula": "Ag", "share_of_atoms": 0.2}], "energy_above_that_mixture_meV_per_atom": 10}, "notes_on_the_results": {"notes": ["The values with spin–orbit coupling rest on a further run, with no atom moved. All the others leave it out. In our tests on six compounds, our DFT code and VASP differed by 0.01 eV per atom on average in the coupling's effect on the formation energy. The states vary steeply with energy near the Fermi level, so their average can be far from the density at that level itself.", "The states at the Fermi level are averaged over about 0.1 eV. The mesh of k-points doesn't resolve so few, so they and the Sommerfeld coefficient are only rough.", "The relaxed crystal is itself among the listed phases, one built by analogy with a form of KAg₃Te₂.", "No lower state came from starting with parallel spins.", "It has no gap, as the valence and conduction bands overlap, by at least 0.12 eV.", "With spin–orbit coupling it has no gap, as the valence and conduction bands overlap by at least 0.09 eV. Without it there is none, as they overlap by at least 0.12 eV. The two overlaps come from different k-points, so a change in them needn't all be the coupling's.", "Its bands, in r²SCAN+rVV10, touch or overlap only slightly, and that functional can close a real gap."]}, "run_times": {"relaxation_and_ground_state": ["The learned potential PET-MAD, first guess at the structure, which DFT may not use (12 atoms): 16 s on 4 vCPUs (AMD EPYC).", "Our DFT code, r²SCAN+rVV10 single point (12 atoms, 36 k-points, spin-polarised): 2.2 min on 4 vCPUs (Intel Xeon).", "Our DFT code, r²SCAN+rVV10 single point, 4 runs (12 atoms): from 15 s (108 k-points, light settings) to 50 s (108 k-points, spin-polarised, light settings) on 16 vCPUs (Intel Xeon), summing to 2.2 min.", "Our DFT code, r²SCAN+rVV10 relaxation (12 atoms, 108 k-points, 11 steps): 5.2 min on 16 vCPUs (Intel Xeon).", "Our DFT code, r²SCAN+rVV10 single point with band energies, 3 runs (12 atoms, 144 k-points): from 29 s (bands at 16 k-points) to 47 s (bands at 182 k-points) on 16 vCPUs (Intel Xeon), summing to 1.8 min.", "Our DFT code, r²SCAN+rVV10 single point with density of states (12 atoms, 80 k-points, 640-point k-mesh for the density of states): 49 s on 16 vCPUs (Intel Xeon).", "Our DFT code, r²SCAN+rVV10+SOC single point with density of states (12 atoms, 80 k-points, 640-point k-mesh for the density of states): 9.2 min on 16 vCPUs (Intel Xeon).", "Our DFT code, r²SCAN+rVV10+SOC single point with band energies (12 atoms, 80 k-points, bands at 11 k-points): 3.2 min on 16 vCPUs (Intel Xeon).", "Together these used 6.1 vCPU-hours."]}}